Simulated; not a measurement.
{"formula": "C17H15BrO", "space_group": "C2", "property": "effective masses", "method": {"name": "r²SCAN+rVV10 without spin–orbit coupling or phonons, as the bare bands' conductivity masses, averaged over each edge's carriers at 300 K", "program": "The DFT code and BoltzTraP2 26.3.1"}, "notes": ["A carrier's mass is the harmonic mean over directions.", "The distance to the next band is the least at one k-point, among the states within 0.1 eV of the edge.", "A density-of-states mass gives the effective density of states at 300 K, and can lie under the conductivity mass where a band isn't parabolic.", "Coordinates of k are in the reciprocal axes of the conventional cell.", "The remaining notes are on the crystal's structure and ground state.", "In a crystal of molecules, the gap in r²SCAN+rVV10 was typically 35 to 45% narrower than by G₀W₀ in our tests."], "caution": "Some of these results are doubtful; see the notes after them.", "values": {"electron_mass_mₑ": 12, "electron_masses_by_direction_mₑ": {"along b": 6.0, "at 10° from the normal to the ab plane": 18, "at 10° from a": 45}, "electron_density_of_states_mass_mₑ": 9.5, "effective_density_of_conduction_states_at_300_K_per_cm3": 7.3e+20, "conduction_bottom_at": "zone-boundary point k = (0.5, 0.5, 0)", "distance_to_the_next_conduction_band_eV": 0.04, "hole_mass_mₑ": 9.0, "hole_masses_by_direction_mₑ": {"normal to the bc plane": 4.8, "along b": 10, "along c": 37}, "hole_density_of_states_mass_mₑ": 7.2, "effective_density_of_valence_states_at_300_K_per_cm3": 4.8e+20, "valence_top_at": "Γ", "distance_to_the_next_valence_band_eV": 0.01}, "structure": {"cell": {"a": 18.609, "b": 5.952, "c": 11.969, "beta": 94.5}, "sites": [["C", "4c", 0.0073, 0, 0.1642], ["C", "4c", 0.0546, 0.7824, 0.1721], ["C", "4c", 0.0536, 0.7886, 0.3852], ["C", "4c", 0.0609, 0.1044, 0.2505], ["C", "4c", 0.0931, 0.8766, 0.2858], ["C", "4c", 0.0958, 0.5528, 0.014], ["C", "4c", 0.1, 0.753, 0.0751], ["C", "4c", 0.1351, 0.5224, 0.921], ["C", "4c", 0.146, 0.9216, 0.0415], ["C", "4c", 0.1728, 0.8601, 0.3128], ["C", "4c", 0.1804, 0.6921, 0.8882], ["C", "4c", 0.18, 0.3294, 0.6305], ["C", "4c", 0.1861, 0.8912, 0.9494], ["C", "4c", 0.2094, 0.0319, 0.3733], ["C", "4c", 0.2111, 0.6696, 0.2843], ["C", "4c", 0.2168, 0.518, 0.5979], ["C", "4c", 0.2152, 0.1534, 0.6876], ["H", "4c", 0.0003, 0.0864, 0.0838], ["H", "4c", -0.0049, 0.8015, 0.369], ["H", "4c", 0.0244, 0.6295, 0.1851], ["H", "4c", 0.0457, 0.9751, 0.8045], ["H", "4c", 0.0674, 0.6124, 0.3991], ["H", "4c", 0.0612, 0.4199, 0.0407], ["H", "4c", 0.0698, 0.8851, 0.4605], ["H", "4c", 0.1308, 0.3658, 0.8746], ["H", "4c", 0.1515, 0.0785, 0.0878], ["H", "4c", 0.1802, 0.1792, 0.3975], ["H", "4c", 0.1831, 0.5323, 0.2403], ["H", "4c", 0.1889, 0.6526, 0.5514], ["H", "4c", 0.1854, 0.0062, 0.7105], ["H", "4c", 0.2119, 0.6666, 0.8168], ["H", "4c", 0.2221, 0.0234, 0.9261], ["O", "4c", 0.0776, 0.2956, 0.273], ["Br", "4c", 0.0783, 0.3125, 0.5996]], "relaxed_in": "r²SCAN+rVV10", "starting_structure": "a measured one from the Crystallography Open Database"}, "ground_state": {"method": "r²SCAN+rVV10", "program": "dft", "energy_above_hull_meV_per_atom": 193, "magnetic_order": "none"}, "notes_on_the_results": {"notes": ["HSE06 puts the conduction bottom at zone-boundary point k = (0, 0, 0.5), so the electrons' masses may differ from these.", "The remaining notes are on the crystal's structure and ground state.", "Its volume ends 5% smaller than in the measured structure from which it began. The calculation leaves out thermal and zero-point expansion."], "on_the_method": {"known_error": "We have no test on crystals of molecules or on bands as narrow as its electrons' and holes', whose masses depend strongly on the functional, and whose real carriers often hop as small polarons."}}, "run_times": {"this_property": ["r²SCAN+rVV10 single point with band energies, 6 runs (68 atoms, 16 k-points): from 11 s (bands at 1 k-point) to 3.8 min (bands at 320 k-points) on 16 vCPUs, summing to 7.1 min.", "BoltzTraP2, band interpolation and Boltzmann transport (68 atoms, 10 bands, 189 irreducible k-points): 3 s on 4 vCPUs (AMD EPYC).", "Together these used 1.9 vCPU-hours."]}}